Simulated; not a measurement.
{"fragment": "Al(N(CH3)2)", "formula": "AlC2H6N", "face": "D0₂₃-ZrAl₃(110)", "about": "Part of a network of reactions for the thermal atomic layer deposition of ZrAl3 on itself. The slab was cut from the crystal at rev-vdW-DF2's lattice (a = 4.007, c = 17.296 Å), and is 8.6 Å thick, with its lowest 57% of atoms held and Al outermost. In rev-vdW-DF2 it had the lowest surface energy of 26 endings of 5 low-index faces that aren't polar, each in its smallest cell, at chemical potentials midway between those of the film's equilibria with its two neighbouring solids. In rev-vdW-DF2's tests of this slab with Cl, CO and an adatom, a finer k-mesh than the energies' moved an energy of adsorption by up to 0.03 eV (1.9%), a wider cell (where the site was the same) by 0.01 eV (0.7%), and more held layers by 0.05 eV (3.6%), where the percentages are of those energies' mean size. The film is taken to be this form of the crystal, though it may grow in another, or be amorphous.", "method": "Plane-wave PAW DFT. rev-vdW-DF2 made the structures and vibrations, from starts that learned potentials proposed, and r²SCAN+rVV10, optB88-vdW and RPBE are single points on those structures. optB88-vdW is close kin to rev-vdW-DF2, so their agreement shows little, and RPBE has no dispersion, so it binds large fragments too weakly. A star marks what is adsorbed. Each fragment is alone in its cell on a clean face, where a film that grows is crowded and rough. Energies are electronic, with no zero-point energy unless they say so. The slab is Al66Zr18, with its lowest 48 atoms held, in a cell of 1.47 nm² by 25 Å, with a dipole correction. Its k-mesh is 2×2 shifted for structures and 3×3 shifted for energies, which are extrapolated from a Gaussian smearing of 0.2 eV. Each energy had a search for lower electronic states. rev-vdW-DF2's also tested for a magnet, and the other methods have spin only where it found one. Free molecules and solids were relaxed in rev-vdW-DF2 too, in cells and meshes of their own, and each method has one cutoff for them and the slab. Atoms count as bonded within 1.22 times the sum of their covalent radii plus 0.1 Å, and hollows of different stacking aren't told apart. Wavenumbers are with the slab held still, so by the reduced mass the stretch of a bond to one of its atoms is too low, by up to about half where that atom is much the lighter.", "search": "The learned potential PET-MAD relaxed 112 starts, which were made by docking it at random sites. It then tried 64 changes to the lowest. Another learned potential relaxed 144 more starts. DFT relaxed 5 of the proposed structures.", "known_errors": ["Against 9 binding energies of H, O and small molecules on Ru, Rh and Ir, derived from measurements, the mean absolute error was 0.33 eV (29% of the mean size) in rev-vdW-DF2, 0.49 (43%) in r²SCAN+rVV10, 0.33 (29%) in optB88-vdW and 0.29 (25%) in RPBE. In rev-vdW-DF2, all of them were too strong. RPBE's error is mostly that of NH₃ and two alkanes, which it binds too weakly or not at all. In rev-vdW-DF2, 7 differences between them of over 0.2 eV (0.61 on average) were 25% off, and 100% had the right sign. So rev-vdW-DF2 missed our pass mark (0.2 eV and 25%, with differences under 50% off and 85% right in sign). Trends between faces are barely tested. No measured case had a halogen, a precursor or a large ligand, or was on Mo or a compound.", "In all 26 whole reactions that were checked against tabulated enthalpies (of metal halides, carbonyls and RuO₄), all four methods put the way from the gaseous precursor to the film too far uphill, by a mean 1.6 to 1.9 eV a molecule (47% to 57% of the mean size). Their spread doesn't show this error, and how it's shared among the steps is unknown.", "A random 75 early fragments were searched again, about three times as hard and from another seed. In rev-vdW-DF2 that found a state over 0.1 eV lower (3% of a mean formation energy) in 6 of them, by at most 0.8 eV. The larger ones among them had had about 50 to 65 starts on PET-MAD, where later ones have 112."], "formation_energy_eV": {"reaction": "Al(solid) + 2 CH4(g) + NH3(g) → Al(N(CH3)2)* + 2.5 H2(g)", "rev-vdW-DF2": 0.86, "r²SCAN+rVV10": 1.07, "optB88-vdW": 0.75, "RPBE": 1.86, "range": "1.11 eV, 98% of their mean size (0.32 eV without RPBE)", "signs": "agree"}, "in_rev-vdW-DF2": {"bonded": "Al to 5 Al; N to 1 Al", "bonds_to_the_slab_Å": {"Al1–Al(s)": [2.52, 2.63, 2.69, 2.84, 3.13], "N6–Al(s)": [2.1]}, "own_bonds_Å": {"Al1–N6": 1.98, "C2–N6": 1.49, "N6–C7": 1.48}, "bader_charge_e": -0.28, "bader_charges_e": {"Al1": 0.62, "C2": 0.28, "N6": -1.5, "C7": 0.3}, "work_function_eV": {"clean": 4.21, "with_it": 3.73}, "largest_move_of_a_slab_atom_Å": 0.54, "wavenumbers_cm-1": "88 103 117 176 197 214 231 256 280 344 407 502 874 1010 1075 1087 1133 1195 1382 1408 1415 1434 1437 1450 2896 2898 2953 2964 2975 3002", "poses_and_their_eV_above_it_on_the_structures_mesh": [["Al to 5 Al; N to 1 Al", 0.0], ["Al to 3 Al and 1 Zr; N to 1 Al", 0.06]], "structure_Å": "Al1 0.00 0.00 0.90; C2 2.26 0.70 2.58; H3 1.68 0.89 3.50; H4 2.25 1.61 1.96; H5 3.31 0.48 2.86; N6 1.69 -0.44 1.82; C7 1.70 -1.63 2.71; H8 1.28 -2.51 2.19; H9 2.73 -1.87 3.02; H10 1.09 -1.44 3.61; Al(s) 0.14 -0.29 -1.60; Al(s) -2.55 0.31 0.10; Al(s) -0.52 2.44 0.07; Al(s) 0.59 -2.82 -0.35; Al(s) 2.57 -0.73 -0.06"}, "run_times": ["a search for a fragment's poses with the learned potential PET-MAD (94 atoms): 594 s on 16 vCPUs (AMD EPYC).", "relaxations with a learned potential, and not DFT (94 atoms): 19 s on one shared H100.", "rev-vdW-DF2 relaxation of a slab, 6 runs (84 to 94 atoms): 34 to 162 s each on 16 vCPUs (AMD EPYC, Intel Xeon).", "rev-vdW-DF2 single point on a slab, with a search for lower electronic states, 4 runs (84 to 94 atoms): 63 to 355 s each on 16 vCPUs (AMD EPYC, Intel Xeon).", "r²SCAN+rVV10 single point on a slab, with a search for lower electronic states, 2 runs (84 to 94 atoms): 99 to 310 s each on 16 vCPUs (AMD EPYC, Intel Xeon).", "optB88-vdW single point on a slab, with a search for lower electronic states, 2 runs (84 to 94 atoms): 45 to 56 s each on 16 vCPUs (AMD EPYC).", "RPBE single point on a slab, with a search for lower electronic states, 2 runs (84 to 94 atoms): 31 to 87 s each on 16 vCPUs (AMD EPYC, Intel Xeon).", "rev-vdW-DF2 force constants of an adsorbate by finite differences in the DFT code, 2 runs (94 atoms): 421 to 797 s each on 16 vCPUs (AMD EPYC, Intel Xeon)."]}